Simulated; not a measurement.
{"formula": "BaZrO3", "space_group": "I4/mcm", "property": "point defect", "of": {"defect": "F on O's site", "site": ["O", "4a", 0, 0, 0.25]}, "method": {"name": "HSE06 supercell at one k-point, with the atoms held where r²SCAN left them after a search in PBEsol, and corrected for its size", "program": "VASP 6.6.1, with our DFT code for the band gap and the permittivities, and pydefect 0.10.1 for the correction", "known_error": "Twenty donors' levels were 0.13 eV from measured ones on average, but the eight deeper than 0.1 eV were 0.3 off and the worst 1.2."}, "notes": ["Charges from +1 to −1 were calculated, in a supercell of 60 atoms whose images lie 10.3 Å apart. There, at one mean-value k-point, away from Γ, VASP relaxed seven defect structures with PBEsol, and then, with r²SCAN, the best at each charge that the defect held. A relaxation stops, often at its first step in the second functional, once it is predicted to gain under 4 meV more in the first or 8 meV in the second, and that gain is counted. One that runs out of steps may have up to 50 meV left. The size correction (after Kumagai and Oba) uses a static permittivity of 53. Of two sites it is on the one that is lowest at a charge of +1, by 0.02 eV in PBEsol. Its other charges were started only there, and on another site its levels may differ.", "Only the nearest neighbours are listed, so longer bonds may be left out.", "The remaining notes are on the crystal's structure and ground state.", "The gap in r²SCAN is typically 20 to 30% too narrow, by our tests."], "caution": "Some of these results are doubtful; see the notes after them.", "structure": {"cell": {"a": 5.946, "c": 8.412}, "sites": [["Ba", "4b", 0, 0.5, 0.25], ["Zr", "4c", 0, 0, 0], ["O", "4a", 0, 0, 0.25], ["O", "8h", 0.2429, 0.7429, 0]], "relaxed_in": "r²SCAN", "starting_structure": "a calculated one from the Materials Project"}, "values": {"host_band_gap_eV": 4.7, "stable_charges": [1, 0], "further_charges_may_be_stable": true, "transition_levels": [{"charges": "+1/0", "above_valence_band_eV": 4.7, "below_conduction_band_eV": 0.0, "kind": "shallow donor"}]}, "ground_state": {"method": "r²SCAN", "program": "our DFT code", "energy_above_hull_meV_per_atom": 0, "magnetic_order": "none"}, "notes_on_the_results": {"notes": ["VASP then ran HSE06 on two of the defect's structures and on the perfect cell, with the atoms held. Those are the states that were stable in r²SCAN or might become so, and the hybrid hasn't tested any other charge. The valence-band top is the perfect cell's highest level, moved by r²SCAN's step from its k-point to the true top, and the gap of 4.7 eV is HSE06's by our DFT code.", "As the Fermi level rises through the gap, the defect's charge goes from +1 to 0. (+1/0) is shallow: no deeper state of its electron was found, and a hydrogen-like model with a calculated band mass of 0.65 free-electron masses binds it by under 0.01 eV. No negative state was found to be stable in the gap.", "Counting from the valence-band top, the study from r²SCAN's energies, in the same gap, has (+1/0) shallow, under 0.01 eV from the conduction-band bottom by a hydrogen-like model.", "At a charge of +1, it has 2 Zr at 2.24 Å and 4 Ba at 3.01 Å, where O had 2 Zr at 2.10 Å and 4 Ba at 2.97 Å.", "In HSE06 some of the charge is in a band at a charge of 0, so that state is left out.", "At a charge of −1 the extra electrons spread widely from each of the search's usual starting structures that settled in PBEsol, whose conduction band lies too low. So two distorted starting structures were relaxed again at a k-point where that band lies 0.16 eV higher. None gave a settled structure with those electrons localised in the gap. A DX centre isn't ruled out.", "These further numbers aren't settled. A state at a charge of 0 isn't counted, since some of the charge is in a band. If it is counted, then by HSE06's own states, at +1 and 0, (+1/0) lies 0.25 eV inside the conduction band. The energy of so spread an electron depends on the cell. At its one k-point, the perfect crystal's lowest empty level lies 0.45 eV above the conduction-band bottom, and the electron gains up to 0.15 eV by exchange with itself.", "A shallow level's depth isn't the hybrid's own, since the model takes its mass and permittivity from the study in r²SCAN. HSE06 often makes so wide a gap too narrow, by a few tenths of an eV or, in the widest, by over 2 eV, so levels may lie further from one edge or both than is given, and one just inside the true gap may be missed."]}, "run_times": {"this_property": ["Our DFT code, r²SCAN single point, 2 runs (10 atoms): 7 s (75 k-points) and 11 s (245 k-points) on 4 vCPUs (AMD EPYC).", "Our DFT code, HSE06 single point (10 atoms, 75 k-points): 12 s on 16 vCPUs (AMD EPYC).", "Our DFT code, r²SCAN single point with band energies (10 atoms, 5×5×5 k-mesh, bands at 4 k-points): 5 s on 4 vCPUs (AMD EPYC).", "Our DFT code, r²SCAN DFPT Γ-point phonons, permittivity and Born charges with their ground state (10 atoms, 75 k-points, further k-points of its own for the field's response): 11 s on 16 vCPUs (AMD EPYC).", "pydefect, finite-size charge corrections, 8 runs: 2 to 3 s each on 4 vCPUs, summing to 21 s.", "Its runs, timed or not, include those on the perfect crystal, and the semilocal search for the defect's structures."]}}